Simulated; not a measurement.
{"property": "hyperfine couplings of a paramagnetic defect, as ESR and ENDOR would see them", "host": "Hf₀.₅Zr₀.₅O₂ in hafnia's polar orthorhombic form, with Hf and Zr in alternate (001) planes", "formula": "HfZrO4", "defect": "La on a site of Zr next to N on a site of O", "symbol": "La_Zr–N_O", "charge": 1, "spin_S": "1/2", "lies_on": "site 3 of O's 4 kinds (2 Hf and 2 Zr at a mean 2.19 Å in the crystal)", "method": "Every coupling is calculated by DFT, and not measured, in the plane-wave PAW program VASP 6.6.1 (a patched build), with the tensors as in Szász, Hornos, Marsman and Gali (Phys. Rev. B 88, 075202). Each is under its method's name: the screened hybrid HSE06; DD-PBE0, an unscreened hybrid with a share of 1/ε∞ = 0.205 of exact exchange (with ε∞ from r²SCAN in our DFT code); the meta-GGA r²SCAN; or the GGA PBEsol. With less exact exchange a trapped carrier tends to spread further. The cell has 144 sites, on r²SCAN's lattice from our DFT code, with the Γ point alone, a cutoff of 400 eV and the PAW files Hf_sv, La_GW, N, O and Zr_sv_GW. The starting structure and the spin came from an earlier search over sites, shapes and spins, in r²SCAN and HSE06 in our DFT code. HSE06 relaxed it at that spin, aiming at forces under 0.05 eV/Å. Each method was then made self-consistent at that one structure and spin, from HSE06's orbitals. The contact term includes VASP's perturbative term for the core's polarisation at N and O, which VASP finds with a GGA's potential in every method. It leaves out the frozen core's polarisation at Hf, La and Zr. No quadrupole coupling is given for La and Hf, as the field gradient there depends too much on the PAW file or on spin–orbit coupling. The calculation is scalar-relativistic, with no spin–orbit coupling, and so has no g shift and no orbital term. It has no vibrations either. Nuclear spins, moments and abundances are from EasySpin's table, after Stone (IAEA INDC(NDS)-0658 and 0650).", "lab_check": "For nuclei other than transition-metal guests' own, the method passed its check against 73 measured couplings of 45 centres: HSE06's median error in a coupling's size was 7%, with 65 within 30%. DD-PBE0's was 7%, r²SCAN's 10% and PBEsol's 19%. HSE06's median error in 16 measured quadrupole couplings' sizes was 8%, and 58 of 71 centres had the point group of their source's model. Signs weren't checked, and many of the measured values were read from abstracts or from others' tables. Another 8 measured centres have no finished calculation.", "known_error": "In tests in HSE06 on a few centres, the largest coupling of the atom with the most spin changed by up to 7% in a cell twice as large (5 centres, in SiC, AlN, Si₃N₄ and HfO₂), by up to 3% with a higher cutoff and finer grids (9 centres), and by under 1% when relaxed further (10). In the first two of those tests, weaker couplings changed by up to 11% and 6%. All of those were at the Γ point. For five more centres in smaller cells of InGaZnO₄, In₂O₃ and ZnO, three of them at a mean-value point, the higher cutoff and finer grids changed none by over 4%. In narrower gaps the spin reaches further, and the errors are larger: for Se⁺ in Si, in PBEsol, 512 sites on a mesh changed the nearest Si's coupling by about 20%, and a weaker one by over a factor of two. Each PAW file was tested on a few small radicals or free ions, against all-electron X2C in PySCF in the same functional, with the coupling's operator by our own code. Each isotope below has VASP's error in a for the worst test with s-like spin, and for the worst with pure p or d spin, whose a comes from polarisation alone, where there was such a test. Those errors are percentages of the all-electron HSE06 value, and a positive one lies on the side away from zero. With p or d spin, much of r²SCAN's and PBEsol's difference from HSE06 in a is this error in the core's treatment, so b and the atoms' spins compare the functionals more fairly. The field gradients weren't tested in that way. Quadrupole couplings of B, Zn, Ga, Ge and In may be somewhat off. Searching 61 defects again, with three times the random moves, found a lower state at 7 of their 183 stable charges (4%).", "definitions": "Couplings are for H = S·A·I, with the state's whole spin S, and include the sign of the isotope's magnetic moment. The isotropic part a is the contact term. The axial part b is half of the dipolar principal value of largest size, so an axial tensor has a + 2b along its axis and a − b across it. At g = 2, 28.0 MHz splits a line by 1 mT. Vzz is the electric field gradient's principal value of largest size, and η is |Vxx − Vyy|/|Vzz|. In the methods other than HSE06, b and Vzz are from the principal values whose axes lie nearest to HSE06's. An atom's spin is the net spin, in electrons, of all the space that is nearer to it than to any other atom, so a vacancy's is shared among its neighbours. The parts by angular momentum are those within its PAW sphere, which misses much of a diffuse orbital and can take in some of a neighbour's. Places are in Å from the defect's middle. They and the axes are in the Cartesian frame of the primitive cell below. A small v is a vacancy.", "notes": ["A small a of Zr is rough, and wasn't used in finding the point group. The couplings were calculated with VASP's fine grid doubled. "], "structure_in_HSE06": {"in_words": "One La lies on a 7-fold site of Zr, with 7 O at 2.26 to 2.73 Å and 1 N at 2.67 Å. One N lies between the sites, with 1 O at 1.35 Å, 1 Hf at 2.14 Å, 1 Zr at 2.17 Å and 1 La at 2.67 Å. A 4-fold site of O is empty, 1.91 Å from the La and 1.08 Å from the N. Those two atoms are 2.67 Å apart. Of the host's other atoms, these have drawn together: Hf–O from 3.28 to 2.38 Å.", "atoms_as_element_x_y_z_spin": ["La -0.82 -1.01 -0.76 0.00", "N 0.40 1.04 0.44 0.67", "O 1.04 2.17 0.83 0.22", "Hf -1.04 1.53 1.94 0.00", "Zr 1.86 1.39 -1.13 -0.01", "O -0.02 -2.85 -1.80 0.00", "O -1.63 -2.06 1.18 0.00", "Hf 2.09 -1.07 1.70 0.00", "O -2.76 -2.07 -1.72 0.00", "O -2.07 0.46 -2.23 0.00", "O 0.55 0.00 2.76 0.04", "O 0.76 0.09 -2.28 0.00", "O -2.37 0.39 0.52 0.01", "O 0.96 -2.45 0.72 0.00", "O 2.96 0.27 0.30 0.01", "O -0.03 2.42 -1.76 0.03", "O -1.54 3.08 0.80 0.00"]}, "spin_on_all_atoms_by_element": {"HSE06": {"Hf": 0.0, "La": 0.0, "N": 0.67, "O": 0.34, "Zr": 0.0}, "DD-PBE0": {"Hf": 0.0, "La": 0.0, "N": 0.66, "O": 0.34, "Zr": 0.0}, "r²SCAN": {"Hf": 0.0, "La": 0.0, "N": 0.65, "O": 0.35, "Zr": 0.0}, "PBEsol": {"Hf": 0.01, "La": 0.01, "N": 0.59, "O": 0.4, "Zr": 0.0}}, "isotopes": {"¹⁴N": {"I": "1", "γ/2π_MHz/T": 3.078, "Q_barn": 0.02044, "natural_abundance_percent": 99.632, "tests_on_radicals": {"with s-like spin": {"all_electron_a_in_HSE06_MHz": 127, "VASP's_error_percent": {"HSE06": 2, "r²SCAN": 13, "PBEsol": 5}}, "with pure p spin": {"all_electron_a_in_HSE06_MHz": 26.2, "VASP's_error_percent": {"HSE06": 6, "r²SCAN": 67, "PBEsol": 22}}, "VASP's_error_in_b_in_HSE06_percent": 3}}, "¹³⁹La": {"I": "7/2", "γ/2π_MHz/T": 6.061, "Q_barn": 0.2, "natural_abundance_percent": 99.91, "tests_on_radicals": {"with pure d spin": "none", "with s-like spin": {"all_electron_a_in_HSE06_MHz": 2920, "VASP's_error_percent": {"HSE06": -8, "r²SCAN": -11, "PBEsol": -17}}, "VASP's_error_in_b_in_HSE06_percent": -2}}, "¹⁷O": {"I": "5/2", "γ/2π_MHz/T": -5.774, "Q_barn": -0.0256, "natural_abundance_percent": 0.038, "tests_on_radicals": {"with s-like spin": {"all_electron_a_in_HSE06_MHz": -275, "VASP's_error_percent": {"HSE06": 3, "r²SCAN": 15, "PBEsol": 6}}, "with pure p spin": {"all_electron_a_in_HSE06_MHz": -58.8, "VASP's_error_percent": {"HSE06": 5, "r²SCAN": 69, "PBEsol": 19}}, "VASP's_error_in_b_in_HSE06_percent": 2}}, "¹⁷⁷Hf": {"I": "7/2", "γ/2π_MHz/T": 1.728, "Q_barn": 3.37, "natural_abundance_percent": 18.6, "tests_on_radicals": {"with pure d spin": "none", "with s-like spin": {"all_electron_a_in_HSE06_MHz": 511, "VASP's_error_percent": {"HSE06": 10, "r²SCAN": 10, "PBEsol": 12}}, "VASP's_error_in_b_in_HSE06_percent": -7}}, "⁹¹Zr": {"I": "5/2", "γ/2π_MHz/T": -3.975, "Q_barn": -0.176, "natural_abundance_percent": 11.22, "tests_on_radicals": {"with pure d spin": {"all_electron_a_in_HSE06_MHz": 241, "VASP's_error_percent": {"HSE06": 16, "r²SCAN": 58}}, "with s-like spin": {"all_electron_a_in_HSE06_MHz": -255, "VASP's_error_percent": {"HSE06": -12, "r²SCAN": -9, "PBEsol": -10}}, "VASP's_error_in_b_in_HSE06_percent": 0}}}, "about_the_shells": "No symmetry was imposed on the runs. The approximate point group has those of the crystal's operations that keep the nearby atoms within 0.07 Å (0.2 Å in a flexible network, if its bonds match), and the main spins and their couplings within 15%, in HSE06 or on a mesh if one was run. Spins and tensors are averaged over it, since the supercell and its k-point often have less symmetry than the defect. Where they split like nuclei by more than that, the group found is too low. A shell is the nuclei of one element that lie about as far from the defect's middle and whose principal values match within about 5% of the largest, by symmetry or by chance. Its values are their mean, and its place, neighbours and axis are those of one of them. Only the defect's own atoms, those with the most spin and the most strongly coupled are given, and none that lies nearly as close to the defect's image in the next cell. The values are for one frozen structure, whose spin can be gathered on fewer atoms than ESR finds. A real centre that hops or tunnels between like distortions shows their average, and one on another of the host's sites may differ.", "approximate_point_group": "C1", "shells": [{"nucleus": "¹⁴N", "count": 1, "role": "the defect's own and the one with the most spin in HSE06", "place_Å": "0.40 1.04 0.44", "neighbours": "1 O at 1.35 Å, 1 Hf at 2.14 Å, 1 Zr at 2.17 Å and 1 La at 2.67 Å", "spin_on_each_atom": {"HSE06": 0.667, "DD-PBE0": 0.657, "r²SCAN": 0.653, "PBEsol": 0.59}, "spin_in_its_sphere_in_HSE06": {"s": 0.017, "p": 0.451}, "isotropic_a_MHz": {"HSE06": 24.9, "DD-PBE0": 22.7, "r²SCAN": 44.4, "PBEsol": 14.6}, "core's_part_of_a_in_HSE06_MHz": -35.5, "axial_b_MHz": {"HSE06": 35.6, "DD-PBE0": 35.1, "r²SCAN": 35.7, "PBEsol": 30.8}, "principal_values_in_HSE06_MHz": [96.1, -11.9, -9.41], "axis_of_b_in_HSE06": "0.55 -0.54 0.63", "quadrupole_coupling_eQVzz/h_MHz": {"HSE06": -6.1, "DD-PBE0": -6.05, "r²SCAN": -6.09, "PBEsol": -5.61}, "η_in_HSE06": 0.72}, {"nucleus": "¹³⁹La", "count": 1, "role": "the defect's own", "place_Å": "-0.82 -1.01 -0.76", "from_the_nearest_atom_with_the_most_spin_Å": 2.67, "neighbours": "7 O at 2.26 to 2.73 Å and 1 N at 2.67 Å", "spin_on_each_atom": {"HSE06": 0.003, "DD-PBE0": 0.003, "r²SCAN": 0.003, "PBEsol": 0.005}, "spin_in_its_sphere_in_HSE06": {"d": 0.001, "f": 0.001}, "isotropic_a_MHz": {"HSE06": -9.02, "DD-PBE0": -8.61, "r²SCAN": -11.5, "PBEsol": -6.29}, "axial_b_MHz": {"HSE06": -2.47, "DD-PBE0": -2.42, "r²SCAN": -2.96, "PBEsol": -2.28}, "principal_values_in_HSE06_MHz": [-14.0, -8.91, -4.19]}, {"nucleus": "¹⁷O", "count": 1, "place_Å": "1.04 2.17 0.83", "from_the_nearest_atom_with_the_most_spin_Å": 1.35, "neighbours": "1 N at 1.35 Å, 1 Zr at 2.25 Å and 2 Hf at 2.33 to 2.45 Å", "spin_on_each_atom": {"HSE06": 0.221, "DD-PBE0": 0.223, "r²SCAN": 0.216, "PBEsol": 0.229}, "spin_in_its_sphere_in_HSE06": {"s": 0.004, "p": 0.177}, "isotropic_a_MHz": {"HSE06": -25.0, "DD-PBE0": -22.4, "r²SCAN": -35.8, "PBEsol": -10.7}, "core's_part_of_a_in_HSE06_MHz": 32.4, "axial_b_MHz": {"HSE06": -39.6, "DD-PBE0": -39.7, "r²SCAN": -37.8, "PBEsol": -38.5}, "principal_values_in_HSE06_MHz": [-104, 16.3, 12.8], "axis_of_b_in_HSE06": "0.61 -0.51 0.60", "quadrupole_coupling_eQVzz/h_MHz": {"HSE06": -11.2, "DD-PBE0": -11.1, "r²SCAN": -11.2, "PBEsol": -10.4}, "η_in_HSE06": 0.22}, {"nucleus": "¹⁷O", "count": 1, "place_Å": "0.55 0.00 2.76", "from_the_nearest_atom_with_the_most_spin_Å": 2.54, "neighbours": "2 Hf at 2.15 to 2.36 Å and 2 Zr at 2.20 to 2.36 Å", "spin_on_each_atom": {"HSE06": 0.041, "DD-PBE0": 0.043, "r²SCAN": 0.046, "PBEsol": 0.052}, "spin_in_its_sphere_in_HSE06": {"s": 0.002, "p": 0.035}, "isotropic_a_MHz": {"HSE06": -16.8, "DD-PBE0": -16.4, "r²SCAN": -19.2, "PBEsol": -15.1}, "core's_part_of_a_in_HSE06_MHz": 5.72, "axial_b_MHz": {"HSE06": -7.18, "DD-PBE0": -7.34, "r²SCAN": -8.04, "PBEsol": -8.34}, "principal_values_in_HSE06_MHz": [-31.2, -9.66, -9.61], "axis_of_b_in_HSE06": "0.16 -0.26 0.95", "quadrupole_coupling_eQVzz/h_MHz": {"HSE06": -0.58, "DD-PBE0": -0.57, "r²SCAN": -0.56, "PBEsol": -0.47}, "η_in_HSE06": 0.32}, {"nucleus": "¹⁷⁷Hf", "count": 1, "place_Å": "-1.04 1.53 1.94", "from_the_nearest_atom_with_the_most_spin_Å": 2.14, "neighbours": "7 O at 1.99 to 2.45 Å and 1 N at 2.14 Å", "spin_on_each_atom": {"HSE06": -0.005, "DD-PBE0": -0.004, "r²SCAN": -0.006, "PBEsol": -0.002}, "spin_in_its_sphere_in_HSE06": {"d": -0.006}, "isotropic_a_MHz": {"HSE06": -17.3, "DD-PBE0": -16.7, "r²SCAN": -18.5, "PBEsol": -14.7}, "axial_b_MHz": {"HSE06": -0.44, "DD-PBE0": -0.43, "r²SCAN": -0.41, "PBEsol": -0.35}, "principal_values_in_HSE06_MHz": [-18.2, -17.2, -16.6], "axis_of_b_in_HSE06": "-0.62 0.71 0.33"}, {"nucleus": "¹⁷O", "count": 1, "place_Å": "-0.03 2.42 -1.76", "from_the_nearest_atom_with_the_most_spin_Å": 2.63, "neighbours": "2 Zr at 2.01 to 2.24 Å and 1 Hf at 2.10 Å", "spin_on_each_atom": {"HSE06": 0.025, "DD-PBE0": 0.026, "r²SCAN": 0.03, "PBEsol": 0.035}, "spin_in_its_sphere_in_HSE06": {"s": 0.001, "p": 0.02}, "isotropic_a_MHz": {"HSE06": -5.86, "DD-PBE0": -5.66, "r²SCAN": -7.8, "PBEsol": -4.94}, "core's_part_of_a_in_HSE06_MHz": 3.28, "axial_b_MHz": {"HSE06": -4.27, "DD-PBE0": -4.39, "r²SCAN": -5.04, "PBEsol": -5.42}, "principal_values_in_HSE06_MHz": [-14.4, -1.68, -1.5], "axis_of_b_in_HSE06": "0.18 0.75 -0.63", "quadrupole_coupling_eQVzz/h_MHz": {"HSE06": 1.75, "DD-PBE0": 1.69, "r²SCAN": 1.53, "PBEsol": 1.34}, "η_in_HSE06": 0.45}, {"nucleus": "¹⁷O", "count": 1, "place_Å": "2.96 0.27 0.30", "from_the_nearest_atom_with_the_most_spin_Å": 2.67, "neighbours": "2 Zr at 2.12 to 2.27 Å and 2 Hf at 2.13 to 2.36 Å", "spin_on_each_atom": {"HSE06": 0.014, "DD-PBE0": 0.014, "r²SCAN": 0.015, "PBEsol": 0.017}, "spin_in_its_sphere_in_HSE06": {"p": 0.011}, "isotropic_a_MHz": {"HSE06": -2.74, "DD-PBE0": -2.66, "r²SCAN": -3.56, "PBEsol": -2.51}, "core's_part_of_a_in_HSE06_MHz": 1.85, "axial_b_MHz": {"HSE06": -2.58, "DD-PBE0": -2.61, "r²SCAN": -2.83, "PBEsol": -2.79}, "principal_values_in_HSE06_MHz": [-7.89, -0.2, -0.12], "axis_of_b_in_HSE06": "0.99 0.07 0.07", "quadrupole_coupling_eQVzz/h_MHz": {"HSE06": -1.17, "DD-PBE0": -1.18, "r²SCAN": -1.22, "PBEsol": -1.13}, "η_in_HSE06": 0.79}, {"nucleus": "⁹¹Zr", "count": 1, "place_Å": "1.86 1.39 -1.13", "from_the_nearest_atom_with_the_most_spin_Å": 2.17, "neighbours": "6 O at 1.97 to 2.25 Å and 1 N at 2.17 Å", "spin_on_each_atom": {"HSE06": -0.007, "DD-PBE0": -0.007, "r²SCAN": -0.008, "PBEsol": -0.005}, "spin_in_its_sphere_in_HSE06": {"s": -0.002, "p": -0.001, "d": -0.006}, "isotropic_a_MHz": {"HSE06": 6.08, "DD-PBE0": 6.27, "r²SCAN": 6.77, "PBEsol": 5.28}, "axial_b_MHz": {"HSE06": 0.38, "DD-PBE0": 0.36, "r²SCAN": 0.37, "PBEsol": 0.28}, "principal_values_in_HSE06_MHz": [6.85, 5.77, 5.62], "axis_of_b_in_HSE06": "0.37 0.92 -0.16", "quadrupole_coupling_eQVzz/h_MHz": {"HSE06": 40.0, "DD-PBE0": 40.1, "r²SCAN": 39.0, "PBEsol": 41.3}, "η_in_HSE06": 0.97}], "agreement_between_methods": {"about": "Each is against HSE06. The overlap is 1 − Σ|s − s′|/Σ(|s| + |s′|) over all atoms, and is 1 where their spins are the same. The counts and the mean are over the shells above that have a principal value of 5 MHz or more in HSE06, and the mean is of the changes' sizes, in the principal value whose axis lies nearest to that of HSE06's largest. DD-PBE0 has nearly HSE06's share of exact exchange in this host, so their agreement is little test.", "DD-PBE0": {"overlap_of_the_atoms'_spins": 0.99, "shells_with_the_same_sign_of_a": "8 of 8", "same_strongest_shell": true, "mean_change_in_the_largest_principal_value_percent": 2}, "r²SCAN": {"overlap_of_the_atoms'_spins": 0.98, "shells_with_the_same_sign_of_a": "8 of 8", "same_strongest_shell": false, "mean_change_in_the_largest_principal_value_percent": 15}, "PBEsol": {"overlap_of_the_atoms'_spins": 0.92, "shells_with_the_same_sign_of_a": "8 of 8", "same_strongest_shell": true, "mean_change_in_the_largest_principal_value_percent": 13}}, "host_crystal": {"space_group": "Pc", "primitive_cell_Å": ["0.0000 5.0511 0.0000", "-0.0077 0.0000 5.0781", "5.2654 0.0000 -0.0080"], "supercell_matrix": [[-2, 1, -1], [1, -2, -1], [-1, -2, 1]], "nearest_image_Å": 12.5}, "run_times": ["a rough start in PBEsol or PBEsol+U, an HSE06 relaxation, and the couplings in HSE06 and then in the three other methods, in VASP (144 atoms): 15,283 s on 16 vCPUs (Intel Xeon)."]}